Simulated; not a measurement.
{"formula": "Mg2Al2Se5", "space_group": "P-3m1", "property": "point defect", "of": {"defect": "Mg on Al's site"}, "method": {"name": "r²SCAN+rVV10 supercell at one k-point, searched from several starting structures in PBEsol, corrected for its size, and set against HSE06's band edges", "program": "VASP 6.6.1, with our DFT code for the band edges and the permittivity, and pydefect 0.10.1 for the correction", "known_error": "This sort of defect wasn't checked systematically, but donors' levels deeper than 0.1 eV were 0.4 eV from measured ones on average, and anion vacancies' 0.6 eV, and localised holes were up to 0.8 eV too deep; formation energies were 0.5 eV off for Schottky and Frenkel pairs, nearly all in halides, and a like calculation of neutral oxygen vacancies was 0.8 eV off."}, "notes": ["Charges from +1 to −1 were calculated, in a supercell of 63 atoms whose images lie 10.2 Å apart. There, at one mean-value k-point, away from Γ, VASP relaxed ten defect structures with PBEsol, and then, with r²SCAN+rVV10, the best at each charge that the defect held. A relaxation stops, often at its first step in the second functional, once it is predicted to gain under 4 meV more in the first or 8 meV in the second, and that gain is counted. One that runs out of steps may have up to 50 meV left. The size correction (after Kumagai and Oba) uses a static permittivity of 7.3 to 10.5 by axis.", "Only the nearest neighbours are listed, so longer bonds may be left out.", "The remaining notes are on the crystal's structure and ground state.", "The gap in r²SCAN+rVV10 is typically 20 to 30% too narrow, by our tests."], "caution": "Some of these results are doubtful; see the notes after them.", "values": {"host_band_gap_eV": 2.13, "stable_charges": [0, -1], "further_charges_may_be_stable": true, "transition_levels": [{"charges": "0/-1", "above_valence_band_eV": 0.57, "below_conduction_band_eV": 1.56, "kind": "hole localised at the defect"}], "formation_energy_with_fermi_level_at_valence_band_top_eV": {"0": 0.16, "-1": 0.73}, "formation_energy_with_fermi_level_in_mid_gap_eV": -0.33, "growth_for_these_energies": {"favours_the_defect": "most", "chemical_potentials_from_elements_at_0_K_eV": {"Mg": -2.88, "Al": -2.46}, "in_equilibrium_with": ["the phases into which the crystal would decompose, in its place", "solid MgSe from the Materials Project", "solid MgAl₂Se₄ (structure by analogy)", "solid MgSe₂ from the Materials Project"]}, "opposite_growth": {"chemical_potentials_from_elements_at_0_K_eV": {"Mg": -1.24, "Al": 0.0}, "in_equilibrium_with": ["the phases into which the crystal would decompose, in its place", "elemental Al", "solid MgSe from the Materials Project", "solid MgAl₂Se₄ (structure by analogy)"], "adds_to_formation_energy_eV": 0.82}, "unpaired_electrons": {"0": 1, "-1": 0}}, "structure": {"cell": {"a": 3.873, "c": 16.034}, "sites": [["Mg", "2d", "1/3", "2/3", 0.099], ["Al", "2d", "1/3", "2/3", 0.67], ["Se", "1a", 0, 0, 0], ["Se", "2d", "1/3", "2/3", 0.3956], ["Se", "2d", "1/3", "2/3", 0.8126]], "relaxed_in": "r²SCAN+rVV10", "starting_structure": "a calculated one from the Materials Project"}, "ground_state": {"method": "r²SCAN+rVV10", "program": "our DFT code", "energy_above_hull_meV_per_atom": 17, "magnetic_order": "none"}, "notes_on_the_results": {"notes": ["Aligned by the mean electrostatic potential, HSE06's valence-band top lies 0.30 eV below r²SCAN+rVV10's, and its conduction-band bottom 0.02 eV above r²SCAN+rVV10's, whose gap is 1.81 eV with the supercell's settings. Unless it is said below, a deep level stays put while those edges move, so its depth changes by that edge's shift.", "At the level (0/−1) the hole is localised on a single Se (one with 4 Mg neighbours). Its energy is taken from the orbital that it empties, in the distorted cell with that orbital filled, since r²SCAN would spread it out, and moves with the valence-band top from r²SCAN to HSE06. In our tests holes that spread this far over their neighbours came out 0.2 to 0.3 eV too deep in a cell of the usual size. It isn't known whether the defect can turn positive, since no starting structure put a second hole into the first one's distortion.", "At a charge of −1, it has 4 Se at 2.43 to 2.61 Å, where Al had 4 Se at 2.29 to 2.47 Å. At a charge of 0 the defect has the localised hole. 41% of its orbital is on one Se, with 25% in all on two more Se nearby. The first Se's 4 bonds to Mg, of 2.43 to 2.57 Å, lengthen by between 0.05 and 0.17 Å.", "These energies put the crystal 17 meV per atom above its competing phases of other formulas, which is within the functional's error, so it is taken as level with them, which narrows the chemical potentials' range or fixes them.", "The following capture's numbers are only for information, and aren't settled, since the carrier is loosely trapped, and in GaN such a one's emission came out 0.8 eV too low. At a charge of 0 the defect can capture an electron from the conduction-band bottom, which frees 1.56 eV. The atoms then move, by 2.3 amu^½ Å in mass-weighted distance, and give 0.48 eV to phonons, so the emission peaks at 1.09 eV. Of that relaxation, 0.18 eV is the correction for the cell's size, mostly for the ions' polarisation beyond it. The motion and its forces are only those within the cell. By the forces that set off that motion, the phonons' mean energy is 34 meV, and so the Huang–Rhys factor is 14. That makes the band 0.30 eV wide at half its height in the cold, and 0.39 eV at 300 K. The two states' parabolas cross 0.62 eV up, which is the classical barrier to capture without light. Any error in HSE06's gap passes into these energies.", "With the Fermi level at the valence-band top, the formation energy is 1.42 eV at a charge of +1. By these runs that charge is never stable, and in a larger cell the defect may not keep it.", "With the Fermi level less than 1.40 eV below the conduction-band bottom its energy is below zero, so it would form until it had pushed the Fermi level back."]}, "run_times": {"this_property": ["Our DFT code, r²SCAN single point, 2 runs (9 atoms): 9 s (72 k-points) and 9 s (225 k-points) on 4 vCPUs (AMD EPYC).", "Our DFT code, r²SCAN single point with band energies, 2 runs (9 atoms, 72 k-points): 9 s (bands at 3 k-points) and 12 s (bands at 55 k-points) on 4 vCPUs (AMD EPYC).", "Our DFT code, HSE06 single point with band energies (9 atoms, 72 k-points, bands at 1 k-point): 37 s on 16 vCPUs (AMD EPYC).", "Our DFT code, r²SCAN single point with band energies (9 atoms, 144 k-points, bands at 4 k-points): 7 s on 4 vCPUs (AMD EPYC).", "Our DFT code, r²SCAN DFPT Γ-point phonons, permittivity and Born charges with their ground state (9 atoms, 98 k-points, 300-point k-mesh for the density and further k-points of its own for the field's response): 44 s on 16 vCPUs (AMD EPYC).", "pydefect, finite-size charge corrections, 14 runs: 3 to 6 s each on 4 vCPUs (AMD EPYC), summing to 61 s.", "Its runs, timed or not, include those on the perfect crystal, and any on an element, but not those behind its hull of competing phases."]}}